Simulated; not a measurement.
{"material": "amorphous Ta₇₉Si₂₁ oxide", "family": "amorphous high-κ oxides", "design": {"base": "Ta", "second": "Si", "second_percent": 21, "third": null, "third_percent": 0, "fourth": null, "fourth_percent": 0, "nitrogen": 0}, "nominal_atomic_percent": {"O": 70.54, "Si": 6.19, "Ta": 23.27}, "method": "One cell of this glass, which learned potentials quenched from the melt and DFT then relaxed. One cell's values scatter about the glass's. Springs kept the hot anions from pairing. So fast a quench leaves more disorder than a real glass has, and the composition may really crystallise or unmix. VASP then calculated the cells in r²SCAN+rVV10 at one k-point, without spin. A cell counts as relaxed if no force is over 0.15 eV/Å. A learned potential proposes how the ions follow a strain or a field, and directions in which it slides are pinned. That can leave one cell's modulus a fifth too high. The moduli are Voigt's averages, an upper bound. Neighbours are counted within 1.32 times the cation's usual distance to its three nearest anions, and their means are over the cations. The mean bond length averages each kind of bond's median. The formation energy is from the elements' crystals and molecules, whose runs had their own cutoff and k-meshes, with no correction. The electrons' responses are plain r²SCAN's. The spectrum is of independent electrons on a finer mesh, with the empty bands raised by HSE06's shift. Tauc's line is fitted where α is 30,000 to 200,000 per cm, and no gap is given where it ends well below the cells' lowest transitions. The index is at 633 nm, from ε∞ in a finite field, with that spectrum's dispersion.", "check_against_measurements": {"summary": "Against measurements on dense films and bulk glasses of oxides and oxynitrides, this method's mean error, and its root-mean-square error in a change, were: density 1% low and 5% (45 cases); Young's modulus 18% low and 21% (29 cases); index 1% high and 3% (34 cases); dielectric constant κ 3% low and 37% (76 cases); Tauc gap 13% low and 23% (31 cases, and 1 with no value). Over amorphous materials of all sorts, they were 1% high and 2% for 50 bond lengths, and 1% high and 13% for 53 coordination numbers. No formation energy or thermal conductivity was compared.", "properties": {"density": {"bar": "met", "least_change_taken_as_resolved": "12%"}, "Young's modulus": {"bar": "missed, with an error in a change of 21% (23% among films), against a bar of 11% and 64% for predicting no change", "least_change_taken_as_resolved": "26%"}, "refractive index": {"bar": "missed, with an error in a change of 4.1% among films, against a bar of 3.5% and 19% for predicting no change", "least_change_taken_as_resolved": "7%"}, "dielectric constant κ": {"bar": "missed, with an error in a change of 37% (45% among films), against a bar of 15% and 90% for predicting no change", "least_change_taken_as_resolved": "57%"}, "Tauc gap": {"bar": "missed, with an error in a change of 23%, against a bar of 9% and 39% for predicting no change", "least_change_taken_as_resolved": "26%"}, "mean bond length": {"bar": "missed, with an error in a change of 2.7% among films, against a bar of 2% and 22% for predicting no change", "least_change_taken_as_resolved": "4%"}, "mean coordination number": {"bar": "missed, with an error in a change of 13% (15% among films), against a bar of 10% and 69% for predicting no change", "least_change_taken_as_resolved": "17%"}}}, "atoms_in_the_cell": {"O": 72, "Si": 6, "Ta": 24}, "density_g_per_cm3": 6.797, "youngs_modulus_gpa": 110.623, "mean_coordination": 5.533, "mean_bond_length_angstrom": 1.927, "formation_energy_ev_per_atom": -3.023, "static_dielectric_constant": 15.182, "refractive_index": 2.022, "tauc_gap_ev": 4.794, "bulk_modulus_gpa": 76.519, "shear_modulus_gpa": 43.931, "electronic_dielectric_constant": 3.934, "hse06_gap_between_levels_at_gamma_ev": 4.723, "failures": [], "structure_from_the_learned_potential": {"cubic_cell_side_angstrom": 11.209, "positions_angstrom": {"O": [[11.19, 8.198, 4.557], [1.902, 4.244, 3.009], [8.009, 5.62, 8.851], [2.751, 9.548, 6.003], [10.202, 6.686, 8.634], [6.748, 3.493, 0.736], [3.997, 11.057, 2.926], [2.101, 1.409, 2.225], [10.75, 2.213, 6.604], [3.486, 6.37, 3.231], [11.11, 7.491, 1.818], [4.695, 1.67, 10.201], [9.29, 0.472, 3.571], [10.506, 3.783, 1.644], [3.822, 4.213, 4.734], [1.715, 10.175, 3.835], [8.3, 5.262, 1.999], [7.797, 0.983, 1.612], [7.444, 8.067, 9.679], [7.084, 7.393, 4.064], [2.339, 3.342, 6.608], [8.613, 10.763, 8.397], [4.259, 5.737, 9.703], [9.049, 9.585, 2.354], [11.035, 11.126, 9.832], [1.617, 5.87, 5.006], [8.97, 10.283, 0.007], [5.037, 6.89, 5.315], [9.15, 6.306, 6.143], [0.939, 9.777, 7.871], [8.137, 3.586, 7.096], [2.399, 0.394, 11.026], [8.561, 2.857, 4.746], [2.771, 7.051, 0.298], [1.323, 1.603, 8.516], [11.207, 2.15, 3.932], [5.99, 2.686, 5.551], [7.464, 1.383, 10.157], [4.484, 2.248, 7.693], [6.804, 5.997, 11.046], [5.66, 8.075, 1.69], [6.778, 10.439, 3.129], [11.141, 4.897, 6.706], [0.799, 5.331, 0.36], [7.418, 8.75, 6.567], [0.496, 10.144, 1.321], [10.914, 10.904, 5.651], [5.76, 10.925, 0.587], [1.942, 9.096, 10.041], [6.017, 0.144, 8.302], [3.329, 9.452, 1.108], [3.511, 1.126, 5.143], [10.266, 3.769, 8.787], [9.946, 2.108, 10.698], [1.355, 4.075, 9.405], [4.582, 8.382, 10.131], [4.582, 8.904, 3.794], [5.938, 6.844, 7.757], [5.527, 10.571, 5.854], [5.789, 5.465, 2.29], [10.476, 8.331, 10.278], [6.961, 5.061, 5.44], [8.212, 0.497, 5.983], [0.396, 7.745, 6.817], [3.44, 11.186, 8.556], [4.648, 1.985, 1.49], [8.949, 7.346, 0.792], [1.769, 6.667, 9.012], [9.645, 5.187, 10.944], [10.437, 5.675, 3.612], [1.174, 2.672, 0.466], [3.345, 3.965, 0.099]], "Si": [[6.9, 5.048, 1.192], [3.176, 8.505, 10.957], [4.693, 0.981, 8.677], [8.229, 10.977, 2.629], [2.748, 5.222, 4.057], [7.378, 3.522, 5.643]], "Ta": [[3.232, 2.111, 0.351], [3.993, 10.393, 4.887], [10.944, 3.703, 10.681], [0.783, 2.906, 2.454], [10.999, 6.392, 5.262], [7.225, 10.55, 7.044], [5.313, 7.015, 3.312], [1.629, 11.101, 9.259], [10.088, 5.816, 1.678], [6.791, 6.929, 5.891], [4.092, 2.697, 5.884], [2.105, 10.704, 2.119], [5.724, 6.921, 9.581], [5.321, 9.884, 2.042], [9.186, 0.398, 10.0], [9.282, 4.994, 7.629], [0.812, 9.46, 5.731], [10.199, 8.957, 1.023], [0.794, 3.232, 7.594], [6.432, 1.629, 0.465], [9.765, 1.387, 5.149], [8.834, 6.93, 10.085], [0.539, 7.982, 8.759], [2.446, 5.462, 10.495]]}}, "structure_relaxed_by_dft": {"cubic_cell_side_angstrom": 11.143, "positions_angstrom": {"O": [[11.123, 8.128, 4.507], [1.885, 4.253, 2.966], [7.864, 5.626, 8.788], [2.748, 9.402, 5.995], [10.092, 6.636, 8.597], [6.731, 3.499, 0.661], [4.005, 11.011, 2.906], [2.126, 1.435, 2.231], [10.662, 2.168, 6.635], [3.432, 6.366, 3.177], [11.092, 7.444, 1.813], [4.667, 1.667, 10.141], [9.308, 0.54, 3.485], [10.41, 3.728, 1.625], [3.817, 4.196, 4.678], [1.75, 10.117, 3.848], [8.264, 5.228, 2.002], [7.767, 1.006, 1.581], [7.381, 8.081, 9.597], [7.073, 7.348, 3.992], [2.298, 3.316, 6.538], [8.599, 10.655, 8.336], [4.217, 5.702, 9.624], [9.018, 9.536, 2.401], [10.974, 11.049, 9.814], [1.618, 5.83, 5.018], [8.876, 10.186, 0.034], [5.012, 6.844, 5.246], [9.047, 6.244, 6.092], [0.918, 9.723, 7.827], [8.035, 3.543, 7.08], [2.407, 0.377, 10.997], [8.539, 2.852, 4.723], [2.748, 7.01, 0.317], [1.331, 1.621, 8.531], [0.068, 2.157, 3.984], [5.957, 2.601, 5.487], [7.424, 1.386, 10.039], [4.448, 2.291, 7.66], [6.786, 6.012, 10.992], [5.648, 8.02, 1.632], [6.754, 10.407, 3.118], [11.041, 4.868, 6.692], [0.759, 5.301, 0.387], [7.453, 8.668, 6.498], [0.5, 10.113, 1.349], [10.853, 10.838, 5.607], [5.75, 10.862, 0.536], [1.912, 9.044, 9.996], [6.003, 0.176, 8.224], [3.331, 9.4, 1.103], [3.457, 1.079, 5.141], [10.166, 3.732, 8.752], [9.878, 2.061, 10.678], [1.327, 4.069, 9.36], [4.553, 8.341, 10.055], [4.552, 8.843, 3.728], [5.857, 6.862, 7.663], [5.499, 10.437, 5.825], [5.731, 5.392, 2.266], [10.397, 8.29, 10.234], [6.887, 5.003, 5.382], [8.168, 0.465, 5.902], [0.335, 7.696, 6.782], [3.427, 11.117, 8.489], [4.662, 1.994, 1.504], [8.897, 7.322, 0.831], [1.735, 6.624, 8.961], [9.552, 5.161, 10.87], [10.4, 5.592, 3.594], [1.174, 2.651, 0.466], [3.337, 3.958, 0.116]], "Si": [[6.877, 5.029, 1.185], [3.16, 8.456, 10.893], [4.673, 0.995, 8.607], [8.205, 10.945, 2.615], [2.73, 5.21, 4.025], [7.323, 3.473, 5.6]], "Ta": [[3.225, 2.107, 0.377], [3.952, 10.298, 4.864], [10.843, 3.664, 10.629], [0.77, 2.895, 2.455], [10.927, 6.34, 5.241], [7.206, 10.46, 6.987], [5.277, 6.966, 3.262], [1.631, 11.029, 9.23], [10.065, 5.778, 1.668], [6.789, 6.883, 5.814], [4.06, 2.673, 5.829], [2.128, 10.661, 2.114], [5.689, 6.879, 9.485], [5.317, 9.833, 2.005], [9.114, 0.366, 9.951], [9.175, 4.963, 7.61], [0.815, 9.384, 5.701], [10.145, 8.913, 1.054], [0.781, 3.224, 7.568], [6.402, 1.639, 0.43], [9.74, 1.374, 5.125], [8.735, 6.918, 10.057], [0.502, 7.941, 8.723], [2.422, 5.432, 10.442]]}}, "run_times": ["melt and quench on the learned potential PET-MAD-S 1.6, 4 runs (102 atoms): 7,183 to 7,709 s each on 4 vCPUs (AMD EPYC).", "r²SCAN+rVV10 relaxation in VASP, 6 runs (98 to 102 atoms): 390 to 1,342 s each on 16 vCPUs (AMD EPYC, Intel Xeon).", "r²SCAN response to a field in VASP, 4 runs (98 to 102 atoms): 1,341 to 3,204 s each on 16 vCPUs (AMD EPYC, Intel Xeon).", "r²SCAN+rVV10 force constants in VASP, 4 runs (98 to 102 atoms): 645 to 960 s each on 16 vCPUs (AMD EPYC, Intel Xeon).", "r²SCAN+rVV10 elastic constants in VASP, 6 runs (98 to 102 atoms): 778 to 1,539 s each on 16 vCPUs (AMD EPYC, Intel Xeon).", "HSE06 levels in VASP, 4 runs (98 to 102 atoms): 265 to 400 s each on 16 vCPUs (AMD EPYC).", "r²SCAN optical spectrum in VASP, 4 runs (98 to 102 atoms): 637 to 930 s each on 16 vCPUs (AMD EPYC, Intel Xeon).", "melt and quench on the learned potential PET-MAD-S 1.6 (with VASP's single points, to correct its pressure), 2 runs (98 to 102 atoms): 5,608 to 13,471 s each on 4 vCPUs (AMD EPYC).", "r²SCAN response to a field in VASP (again, by damped steps, as the Born charges had missed their sum rule) (98 atoms): 3,726 s on 16 vCPUs (AMD EPYC)."]}